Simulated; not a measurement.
{"formula": "GaAlSb2", "space_group": "P-4m2", "property": "phonon-limited carrier mobility", "of": {"carriers": "electrons"}, "method": {"name": "Iterated Boltzmann equation with all phonons and electron–phonon matrix elements in PBEsol at the structure given, dipoles and quadrupoles included, on bands that our own script fitted to HSE06's, with spin–orbit coupling in the bands but not in the permittivities", "program": "ABINIT 10.8.3, and our DFT code for HSE06's bands", "known_error": "It leaves out defects, dopants and two-phonon scattering, and in our tests on ten mobilities it gave 0.7 to 3.2 times the measured value, and typically 1.7 times."}, "notes": ["The mobility is the ordered model's. Order can split the bands' edges, and scattering by disorder is left out, so the disordered alloy's may be several times lower.", "The conductivity mass is the harmonic mean over three axes.", "Values without an axis are means over directions.", "The acoustic phonons' share is that of the resistivity's mean over directions, on the coarser mesh of wavevectors.", "The remaining notes are on the crystal's structure and ground state.", "Without spin–orbit coupling, a narrow gap in r²SCAN+rVV10 of a compound of Sb, Te, Hg or Tl can be too wide as well as too narrow.", "With spin–orbit coupling a gap in r²SCAN+rVV10 is usually too narrow, so it needn't be nearer the real one than the gap without."], "caution": "Some of these results are doubtful; see the notes after them.", "values": {"drift_mobility_300K_cm2_per_V_s": 3800, "drift_mobility_by_axis_300K_cm2_per_V_s": {"a": 3600, "c": 4100}, "weighted_mobility_300K_cm2_per_V_s": 480, "diffusion_coefficient_300K_cm2_per_s": 98, "momentum_relaxation_time_300K_fs": 320, "acoustic_branches_share_of_resistance_to_nearest_5_percent": 20, "conductivity_mass_300K_in_electron_masses": 0.15, "conductivity_mass_by_axis_300K_in_electron_masses": {"a": 0.15, "c": 0.14}, "density_of_states_mass_of_all_valleys_300K_in_electron_masses": 0.25, "effective_density_of_states_300K_1e19_per_cm3": 0.32, "modelled_seebeck_coefficient_at_1e18_per_cm3_300K_microvolt_per_K": -270, "modelled_highest_power_factor_300K_microwatt_per_cm_K2": 53, "electronic_permittivity": 12.1, "static_permittivity": 13.4, "highest_phonon_energy_meV": 41}, "structure": {"cell": {"a": 4.338, "c": 6.129}, "sites": [["Ga", "1a", 0, 0, 0], ["Al", "1c", 0.5, 0.5, 0.5], ["Sb", "2g", 0, 0.5, 0.2487]], "relaxed_in": "r²SCAN+rVV10", "starting_structure": "an ordered model of a disordered alloy, made by putting other elements into a structure from the Materials Project or the Crystallography Open Database and relaxing it with the learned potential PET-OMat"}, "ground_state": {"method": "r²SCAN+rVV10", "program": "our DFT code", "energy_above_hull_meV_per_atom": 4, "magnetic_order": "none"}, "notes_on_the_results": {"notes": ["The electrons lie in two valleys at R. The band's next minimum is 0.17 eV further from the gap, in one valley at Γ.", "The permittivities are PBEsol's, with its gap widened by 0.68 eV, as much as HSE06 widens it between PBEsol's edges. 1/ε∞ − 1/ε₀, together with the polar phonons' energy, sets how strongly those of long wavelength scatter. At shorter wavelengths the scattering keeps more of PBEsol's own screening.", "The Seebeck coefficient and the power factor are from a model with these carriers alone, in which the conductivity is a power of the energy, fitted to the Boltzmann equation's solution. The power factor is the highest within the doping that the model covers, at about 4 × 10¹⁸ per cm³. The model leaves out scattering by dopants, screening by their carriers, and phonon drag. In our tests on 19 samples of seven crystals, within the doping that it covers, the model gave 0.3 to 1.4 times the measured Seebeck coefficients, and typically 0.8 times. It gave 1.2 to 6 times four measured power factors. With a third as many wavevectors the power factor is 20% higher.", "With PBEsol's own bands (conductivity mass 0.14 mₑ) and electronic permittivity (14.7), the mobility would be about 1.7 times as high. With a third as many wavevectors for the carriers, the mobility is 10% higher, so a finer mesh would probably lower it further. That is for the mean. The coarser mesh gives 4,000 in the basal plane and 4,500 along c."]}, "run_times": {"this_property": ["ABINIT, PBEsol search for band valleys with its ground state (4 atoms, bands with spin–orbit coupling): 11 min on 32 vCPUs (AMD EPYC).", "ABINIT, PBEsol DFPT electron–phonon coupling with its ground state and iterative Boltzmann mobilities (4 atoms, 48-point q-mesh, k-meshes up to 70×70×50 near the band edge, bands with spin–orbit coupling): 73 min on 60 vCPUs (Intel Xeon)."]}}